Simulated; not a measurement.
{"formula": "GaVSe3", "space_group": "P2_1/m", "property": "band gap", "method": {"name": "HSE06, without phonons or spin–orbit coupling", "program": "dft", "known_error": "In our tests on 44 magnetic insulators of 3d metals, HSE06 missed the measured gap, mostly an edge of absorption, by 0.7 eV on average, and was usually too wide."}, "notes": ["Whether the gap is direct is judged in the zone of the magnetic cell, which is twice as large as the crystal's primitive cell and folds its bands.", "HSE06 can open a false gap in a magnetic chalcogenide, pnictide or intermetallic compound of V, Cr, Fe, Co or Ni that is really a metal, or make a real gap far too wide: in one of our tests three times the measured one.", "The remaining notes are on the crystal's structure and ground state.", "r²SCAN+rVV10 can choose the wrong magnetic order, or give one to a crystal that really has none."], "caution": "Some of these results are doubtful; see the notes after them.", "structure": {"cell": {"a": 6.265, "b": 3.747, "c": 9.885, "beta": 96.38}, "sites": [["Ga", "2e", 0.0127, 0.25, 0.2729], ["V", "2e", 0.4714, 0.25, 0.863], ["Se", "2e", 0.1694, 0.25, 0.6437], ["Se", "2e", 0.3857, 0.25, 0.2811], ["Se", "2e", 0.7633, 0.25, 0.0454]], "relaxed_in": "r²SCAN+rVV10", "starting_structure": "a calculated one from the Alexandria database"}, "values": {"band_gap_eV": 1.38, "gap_type": "indirect, but nearly direct", "least_direct_gap_eV": 1.4}, "ground_state": {"method": "r²SCAN+rVV10", "program": "dft", "energy_above_hull_meV_per_atom": 74, "band_gap_eV": 0.55, "magnetic_order": "antiferromagnetic"}, "notes_on_the_results": {"notes": ["HSE06's state is the lower of two that were found with the d or f orbitals filled differently, by 8 meV per atom.", "The remaining notes are on the crystal's structure and ground state.", "Another structure of this formula, one built by analogy with a form of GaCrSe₃, in space group Pnma, lies 42 meV per atom below the crystal."]}, "run_times": {"this_property": ["HSE06 single point with band energies, 2 runs (20 atoms, 18 k-points, bands at 10 k-points, spin-polarised): 1.7 to 3.2 min each on 16 vCPUs (AMD EPYC).", "PBEsol+U single point, 4 runs (20 atoms, 6 k-points, spin-polarised): 19 to 38 s each on 4 vCPUs, summing to 1.9 min.", "PBEsol+U search for the lowest filling of the orbitals (20 atoms, 6 k-points, spin-polarised, light settings): 11 min on 4 vCPUs (Intel Xeon).", "Together these used 2.2 vCPU-hours."]}}